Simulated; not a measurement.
{"formula": "Hg4CdF12", "space_group": "I4/mmm", "property": "electric field gradients and quadrupole couplings", "method": {"name": "r²SCAN", "program": "dft", "known_error": "These runs use's own PAW data, which differ from the ground state's."}, "notes": ["The gradients are for atoms at rest. Vzz is the tensor's principal value of largest size. A coupling is the size of eQVzz/h, for the isotope's tabulated quadrupole moment Q (Stone, IAEA, INDC(NDS)-0833, 2021). A site's number counts its element's sites in the structure's order.", "Spin–orbit coupling is left out, which can move the gradients at and beside Hg. In our tests it moved some heavy elements' by next to nothing, and Bi's in Bi₂Se₃ by over half.", "We haven't compared a gradient at Hg with measurement, so the known error doesn't cover it."], "caution": "Some of these results are doubtful; see the notes after them.", "values": {"sites": {"Hg": {"Vzz_1e21_V_per_m2": -8.85, "asymmetry": 0.26, "Vzz_axis": "at 69° to its shortest bond (to F)", "isotope": "201Hg", "quadrupole_coupling_size_MHz": 82.8, "highest_NQR_line_MHz": 41.9}, "Cd": {"Vzz_1e21_V_per_m2": -1.26, "asymmetry": 0.0}, "F1": {"Vzz_1e21_V_per_m2": 22.8, "asymmetry": 0.1}, "F2": {"Vzz_1e21_V_per_m2": 12.6, "asymmetry": 0.69}}}, "structure": {"cell": {"a": 8.596, "c": 8.166}, "sites": [["Hg", "8f", 0.25, 0.25, 0.25], ["Cd", "2a", 0, 0, 0], ["F", "8h", 0.3005, 0.3005, 0], ["F", "16n", 0, 0.2224, 0.1706]], "relaxed_in": "r²SCAN", "starting_structure": "a calculated one from the Alexandria database"}, "ground_state": {"method": "r²SCAN", "program": "dft", "energy_above_hull_meV_per_atom": 64, "magnetic_order": "none"}, "notes_on_the_results": {"notes": ["At Hg, a coarser mesh of k-points changes the gradient by 7%.", "At Cd, F1 and F2, a coarser mesh of k-points may change the gradient by up to a quarter, or by 0.04 × 10²¹ V/m² where it is small.", "The remaining notes are on the crystal's structure and ground state.", "The ground state's Fermi level lies about 0.6 eV below a gap of about 1.6 eV, with 2 holes between them for every 17 atoms.", "By the formula's charges, there are holes on its Hg or its anions, which r²SCAN may spread too far. So the real crystal may have moments or a gap, as most other salts with such holes do in our calculations."]}, "run_times": {"this_property": ["r²SCAN single point with electric field gradients (17 atoms, 9×9×9 k-mesh): 79 s on 4 vCPUs (Intel Xeon).", "r²SCAN single point with electric field gradients on a coarser k-mesh as a check (17 atoms, 7×7×7 k-mesh): 31 s on 4 vCPUs (Intel Xeon).", "Together these used 7.3 vCPU-minutes."]}}